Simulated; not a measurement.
{"formula": "Ba3La3Ti4NbO18", "space_group": "R3m", "property": "electric field gradients and quadrupole couplings", "method": {"name": "r²SCAN", "program": "dft", "known_error": "In our tests on 74 crystals, 83 quadrupole couplings of various elements lay typically 10% from the measured ones, and within 25% four times in five, though small ones can be far off."}, "notes": ["The gradients are for atoms at rest. Vzz is the tensor's principal value of largest size. A coupling is the size of eQVzz/h, for the isotope's tabulated quadrupole moment Q (Stone, IAEA, INDC(NDS)-0833, 2021). A site's number counts its element's sites in the structure's order.", "The remaining notes are on the crystal's structure and ground state.", "The gap in r²SCAN is typically 20 to 30% too narrow, by our tests."], "structure": {"cell": {"a": 5.624, "c": 40.892}, "sites": [["Ba", "3a", 0, 0, 0], ["Ba", "3a", 0, 0, 0.1732], ["Ba", "3a", 0, 0, 0.4464], ["La", "3a", 0, 0, 0.2721], ["La", "3a", 0, 0, 0.5481], ["La", "3a", 0, 0, 0.7234], ["Ti", "3a", 0, 0, 0.0847], ["Ti", "3a", 0, 0, 0.3605], ["Ti", "3a", 0, 0, 0.6372], ["Ti", "3a", 0, 0, 0.9134], ["Nb", "3a", 0, 0, 0.8118], ["O", "9b", 0.1628, 0.8372, 0.6125], ["O", "9b", 0.164, 0.836, 0.7765], ["O", "9b", 0.1657, 0.8343, 0.501], ["O", "9b", 0.1665, 0.8335, 0.0563], ["O", "9b", 0.168, 0.832, 0.3356], ["O", "9b", 0.1695, 0.8305, 0.8939]], "relaxed_in": "r²SCAN", "starting_structure": "a calculated one from the Alexandria database"}, "values": {"sites": {"Ba1": {"Vzz_1e21_V_per_m2": -0.61, "asymmetry": 0.0, "isotope": "137Ba", "quadrupole_coupling_size_MHz": 3.46, "highest_NQR_line_MHz": 1.73}, "Ba2": {"Vzz_1e21_V_per_m2": 2.48, "asymmetry": 0.0, "isotope": "137Ba", "quadrupole_coupling_size_MHz": 14.2, "highest_NQR_line_MHz": 7.08}, "Ba3": {"Vzz_1e21_V_per_m2": -2.28, "asymmetry": 0.0, "isotope": "137Ba", "quadrupole_coupling_size_MHz": 13.0, "highest_NQR_line_MHz": 6.51}, "La1": {"Vzz_1e21_V_per_m2": -5.43, "asymmetry": 0.0, "isotope": "139La", "quadrupole_coupling_size_MHz": 27.1, "highest_NQR_line_MHz": 5.8}, "La2": {"Vzz_1e21_V_per_m2": -4.23, "asymmetry": 0.0, "isotope": "139La", "quadrupole_coupling_size_MHz": 21.1, "highest_NQR_line_MHz": 4.52}, "La3": {"Vzz_1e21_V_per_m2": -5.37, "asymmetry": 0.0, "isotope": "139La", "quadrupole_coupling_size_MHz": 26.7, "highest_NQR_line_MHz": 5.73}, "Ti1": {"Vzz_1e21_V_per_m2": 1.35, "asymmetry": 0.0, "isotope": "49Ti", "quadrupole_coupling_size_MHz": 8.09, "highest_NQR_line_MHz": 1.73}, "Ti2": {"Vzz_1e21_V_per_m2": 1.33, "asymmetry": 0.0, "isotope": "49Ti", "quadrupole_coupling_size_MHz": 7.92, "highest_NQR_line_MHz": 1.7}, "Ti3": {"Vzz_1e21_V_per_m2": 0.39, "asymmetry": 0.0, "isotope": "49Ti", "quadrupole_coupling_size_MHz": 2.34, "highest_NQR_line_MHz": 0.502}, "Ti4": {"Vzz_1e21_V_per_m2": 4.77, "asymmetry": 0.0, "isotope": "49Ti", "quadrupole_coupling_size_MHz": 28.5, "highest_NQR_line_MHz": 6.11}, "Nb": {"Vzz_1e21_V_per_m2": 1.05, "asymmetry": 0.0, "Vzz_axis": "along c", "isotope": "93Nb", "quadrupole_coupling_size_MHz": 8.09, "highest_NQR_line_MHz": 1.35}, "O1": {"Vzz_1e21_V_per_m2": -1.38, "asymmetry": 0.25, "isotope": "17O", "quadrupole_coupling_size_MHz": 0.856, "highest_NQR_line_MHz": 0.254}, "O2": {"Vzz_1e21_V_per_m2": -2.18, "asymmetry": 0.67, "isotope": "17O", "quadrupole_coupling_size_MHz": 1.35, "highest_NQR_line_MHz": 0.377}, "O3": {"Vzz_1e21_V_per_m2": -2.53, "asymmetry": 0.24, "isotope": "17O", "quadrupole_coupling_size_MHz": 1.57, "highest_NQR_line_MHz": 0.465}, "O4": {"Vzz_1e21_V_per_m2": -2.8, "asymmetry": 0.23, "isotope": "17O", "quadrupole_coupling_size_MHz": 1.73, "highest_NQR_line_MHz": 0.514}, "O5": {"Vzz_1e21_V_per_m2": -2.44, "asymmetry": 0.21, "isotope": "17O", "quadrupole_coupling_size_MHz": 1.51, "highest_NQR_line_MHz": 0.448}, "O6": {"Vzz_1e21_V_per_m2": 2.21, "asymmetry": 0.54, "isotope": "17O", "quadrupole_coupling_size_MHz": 1.37, "highest_NQR_line_MHz": 0.39}}}, "ground_state": {"method": "r²SCAN", "program": "dft", "energy_above_hull_meV_per_atom": 43, "magnetic_order": "none"}, "notes_on_the_results": {"notes": ["By Löwdin's projections, Nb's d orbitals hold 3.12 electrons, and dxy + dx²−y² − (dxz + dyz)/2 − dz² is +0.05, with z along the axis of Vzz. These counts move charge from anions to cations, so they compare only between sites with like neighbours, and to about 0.03 electron. A positive imbalance makes Vzz more positive, but uneven p orbitals, which aren't counted, often outweigh it."]}, "run_times": {"this_property": ["r²SCAN single point with electric field gradients (29 atoms, 121 k-points): 19 s on 16 vCPUs (AMD EPYC).", "r²SCAN single point (29 atoms, 121 k-points): 21 s on 16 vCPUs (AMD EPYC).", "Together these used 11 vCPU-minutes."]}}